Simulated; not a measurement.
{"formula": "PtSb2", "space_group": "Pa-3", "property": "the paramagnet's gap, local moments and mass enhancement, from its d electrons' repulsion", "method": {"name": "DFT+DMFT, starting from the crystal as relaxed in r²SCAN", "program": "w2dynamics 1.1.5; Quantum ESPRESSO 7.5; TRIQS 4.0.2", "settings": {"double_counting": "fixed", "bands": "pbesol", "kelvin": 600, "anion_u": true}, "run_in": "PBEsol+DMFT at 600 K with a fixed double counting", "by_quantity": ["band gap, Sommerfeld coefficient: PBEsol+DMFT at 600 K with a fixed double counting, paramagnetic"], "in_general": "Dynamical mean-field theory solves open d shells' density–density repulsion by quantum Monte Carlo, without magnetic order, spin–orbit coupling or correlations between atoms. It starts from DFT, with a fixed U lowering anions' p levels. U is from linear response (±0.5 eV), and J 70% of the atom's. Gaps are mostly within 1 eV of measurement (Fe₂O₃'s is nearly doubled), γ within about threefold. Some Mott insulators stay metallic. This calculation starts from PBEsol's bands. In our tests its gaps on r²SCAN's and PBEsol's bands differed by up to about 0.8 eV, either way. On r²SCAN's its γ was lower in 9 of 10 metals, typically by 15%, and so further below measurement in 8. On r²SCAN's bands over a third of the high-spin oxides of Mn, Fe and Co didn't settle, and so got no values. On PBEsol's, the fluoride MnF₂'s gap is 2 to 4 eV too narrow. Quantum ESPRESSO gives the bands and U. TRIQS gives the orbitals and lattice sums, and w2dynamics the Monte Carlo, which TRIQS repeats. Our own scripts run the loop, fit the self-energy, and derive gaps, masses and γ.", "caveats": ["Peaks that lie over 1 eV away are rough, and may merge.", "A broad band may give none, though it holds many states. A lasting moment is the square root of the spin's correlation over an imaginary time of ħ/2kT.", "Hund's coupling, the double counting and the use of a U on anions were chosen here to suit measured gaps, masses and heat capacities, perhaps including this crystal's."]}, "structure": {"cell": {"a": 6.504}, "sites": [["Pt", "4a", 0, 0, 0], ["Sb", "8c", 0.3754, 0.3754, 0.3754]], "relaxed_in": "r²SCAN", "starting_structure": "a measured one from the Crystallography Open Database"}, "values": {"paramagnet's_state_by_DMFT_(insulator_semimetal_bad_metal_damped_metal_or_Fermi_liquid)": "Fermi liquid", "paramagnet's_gap_by_DMFT_in_eV": 0, "magnetic_ions'_share_of_the_states_at_the_poorer_edge_of_the_gap_by_DMFT_taken_as_0_if_there_is_no_gap_or_a_wide_band_sets_it_in_%": 0, "mass_enhancement_by_DMFT": 1.0, "electronic_heat_capacity_coefficient_γ_by_DMFT_per_formula_unit_in_mJ/(mol_K²)": 0.9, "paramagnet's_largest_lasting_local_moment_along_one_axis_by_DMFT_in_μB": 0.0, "largest_instantaneous_local_moment_along_one_axis_by_DMFT_in_μB": 0.91}, "notes_on_the_results": {"notes": ["DFT+DMFT of the paramagnet at 600 K, by w2dynamics and TRIQS on Quantum ESPRESSO's PBEsol bands without spin. The p levels are lowered by a fixed U, from linear response in other compounds: 2 eV on Sb. The d shells have U from linear response and J at 70% of the free atom's: 5.0 and 0.64 eV for Pt. Spin–orbit coupling is left out, though in Pt it can decide the state. The double counting is fixed at the bands' own d counts, which holds the shells near those, in place of the density's feedback.", "The paramagnet has no gap. Within a few kT of the Fermi level it has 0.16 states per eV per atom, against 0.12 in the bands. Its quasiparticles are 1.01 times as heavy as band electrons. Without that mass, but shifted by the self-energy and interpolated onto a finer mesh, their bands would have 0.12 states per eV per atom over about 0.1 eV at the Fermi level, or 0.4 per formula unit. With the mass, that gives a γ of 0.9 mJ/(mol K²) per formula unit, or 0.3 per atom, to which phonons would add. Those shifted bands' states are 17% Pt d, and the mass is the mean over them of each orbital's own, which is 1 − Im Σ/ω at the first Matsubara frequency, with 1 for the rest. With neither the mass nor the shift, the same sum gives 0.1 states per eV per formula unit, and a γ of 0.3. The quasiparticles are long-lived, with no lasting moment of over 1.0 μB, so it is a Fermi liquid. Their scattering rate, as a half-width, is under 0.05 kT.", "Pt's d shell holds 9.09 electrons with its share of the bonds (8.99 in the bands), and that number fluctuates by ±0.75. Electrons in each orbital, with its mass enhancement: eg 1.64 (1.07) × 2; t₂g 1.94 (1.07) × 2; t₂g 1.94 (1.07).", "Pt's moment is 0.91 μB at any instant, as a root mean square along one axis, and 0.02 μB of that lasts rather than being screened. Independent electrons with these occupations would have 0.88 μB at any instant. Its d states peak at about −3.7 eV from the Fermi level. Peaks that lie over 1 eV away are rough, and may merge. A broad band may give none, though it holds many states. A lasting moment is the square root of the spin's correlation over an imaginary time of ħ/2kT. In a Fermi liquid it shrinks on cooling, and under about 0.15 μB it can't be told from zero."]}, "run_times": {"this_calculation": ["Quantum ESPRESSO, DFPT@PBEsol linear-response Hubbard U with its ground state (12 atoms, 1 perturbed atom, coarse k- and q-meshes): 70 s on 16 vCPUs (AMD EPYC)."]}}